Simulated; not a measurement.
{"formula": "Y4Rh7Sb6", "space_group": "Im-3m", "property": "optical response and colour of a metal", "method": {"name": "r²SCAN", "program": "dft", "known_error": "In our tests on 21 metals, its reflectance near 633 nm missed the measured one by 4 percentage points in the median, but by 19 to 28 in copper, TiN and AuAl₂, and in an earlier test by 38 in VN."}, "notes": ["The spectrum is that of independent particles, without local fields or spin–orbit coupling. The free electrons' damping isn't calculated, but taken as 0.1 eV. The transitions between bands are smeared by 0.1 eV, and their lifetimes, which would smooth peaks and dips, are left out.", "A reflectance is a flat surface's at normal incidence, and the colour is that of its mirror reflection in daylight. They and ε are means over polarisations. The film is free-standing and has that mean ε, and the sunlight is AM1.5G. The sphere is far smaller than the wavelength, and a value for a range is a mean over photon energy.", "The lowest plasmon is taken as the first energy at which ε₁ rises through zero with an ε₂ under 2, or under 5 if that zero is sharp. The strongest peak of energy loss can lie far higher. Over 8 eV ε₁ often grazes zero, so the plasmon can be many eV wide, and another zero could have counted. Its energy hasn't been tested against measurement."], "structure": {"cell": {"a": 8.746}, "sites": [["Y", "8c", 0.25, 0.25, 0.25], ["Rh", "2a", 0, 0, 0], ["Rh", "12d", 0.25, 0, 0.5], ["Sb", "12e", 0.3185, 0, 0]], "relaxed_in": "r²SCAN", "starting_structure": "a calculated one from the Open Quantum Materials Database"}, "values": {"unscreened_plasma_energy_of_free_electrons_eV": 2.49, "lowest_plasmon_eV": 15.57, "interband_onset_eV": null, "reflectance_percent": {"450 nm": 43, "550 nm": 50, "633 nm": 54, "650 nm": 54}, "permittivity_at_633_nm": {"ε1": -0.09, "ε2": 20}, "interband_ε2": {"0.5 eV": 34, "0.75 eV": 38, "1 eV": 28, "1.25 eV": 30, "1.5 eV": 22, "2 eV": 19, "3 eV": 12, "5 eV": 9.0}, "plasmonic_quality_−ε1/ε2_at_633_nm": 0.0, "colour_CIELAB": {"L*": 76, "a*": 0, "b*": 7, "C*": 7}, "sunlight_absorbed_by_an_opaque_piece_percent": 48, "daylight_through_a_10_nm_film_percent": 27, "absorption_of_a_small_sphere_in_water_um2_per_um3": {"400 to 700 nm": 16, "700 to 1350 nm": 4.9}, "mean_interband_ε2_from_800_to_2500_nm": 30}, "ground_state": {"method": "r²SCAN", "program": "dft", "energy_above_hull_meV_per_atom": 0, "magnetic_order": "none"}, "notes_on_the_results": {"notes": ["The mean ε₁ first rises through zero at 0.49 eV, but with an ε₂ of 39 that is too damped to count as a plasmon. The lowest zero that is sharp, or has little loss, is the plasmon at 15.57 eV.", "The mean ε₂ of the transitions between bands is already over 1 at 0.3 eV, the lowest energy that is looked at, so no onset is given. A clear window, in which it stays under 1 just above the plasmon, is looked for only where the plasmon lies under 5 eV.", "The absorption of a small sphere of it in water has no strong, clear peak between 0.5 and 5 eV, but rises to 49 μm² per μm³ by 5 eV. The sphere's plasmon needs ε₁ near −3.5 and a small ε₂."]}, "run_times": {"this_property": ["r²SCAN single point with independent-particle optics (17 atoms, 6×6×6 k-mesh, 280 bands, k·p interpolation between the k-points): 2.5 min on 4 vCPUs (Intel Xeon)."]}}